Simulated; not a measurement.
{"formula": "BaHfN2", "space_group": "P4/nmm", "property": "point defect", "of": {"defect": "Al on Hf's site"}, "method": {"name": "r²SCAN supercell at one k-point, searched from several starting structures in PBEsol, corrected for its size, and set against HSE06's band edges", "program": "VASP 6.6.1, with our DFT code for the band edges and the permittivity, and pydefect 0.10.1 for the correction", "known_error": "Twenty-four acceptors' levels were 0.26 eV from measured ones on average, and mostly too deep; formation energies were 0.5 eV off for Schottky and Frenkel pairs, nearly all in halides, and a like calculation of neutral oxygen vacancies was 0.8 eV off."}, "notes": ["Charges from +1 to −1 were calculated, in a supercell of 64 atoms whose images lie 11.7 Å apart. There, at one mean-value k-point, away from Γ, VASP relaxed seven defect structures with PBEsol, and then, with r²SCAN, the best at each charge that the defect held. A relaxation stops, often at its first step in the second functional, once it is predicted to gain under 4 meV more in the first or 8 meV in the second, and that gain is counted. One that runs out of steps may have up to 50 meV left. The size correction (after Kumagai and Oba) uses a static permittivity of 20 to 31 by axis.", "N₂ is taken as no richer than at 1000 K and 1 bar, and all else is at 0 K.", "The remaining notes are on the crystal's structure and ground state.", "The gap in r²SCAN is typically 20 to 30% too narrow, by our tests."], "caution": "Some of these results are doubtful; see the notes after them.", "values": {"host_band_gap_eV": 2.29, "stable_charges": [0, -1], "transition_levels": [{"charges": "0/-1", "above_valence_band_eV": 0.71, "below_conduction_band_eV": 1.57}], "formation_energy_with_fermi_level_at_valence_band_top_eV": {"+1": 2.79, "0": 2.17, "-1": 2.88}, "formation_energy_with_fermi_level_in_mid_gap_eV": 1.74, "growth_for_these_energies": {"favours_the_defect": "most", "chemical_potentials_from_elements_at_0_K_eV": {"Al": -2.23, "Hf": -3.73}, "in_equilibrium_with": ["N₂ gas at 1000 K and 1 bar", "solid AlN from the Materials Project", "solid Ba₃Al₂N₄ from the Materials Project"]}, "unpaired_electrons": {"0": 1, "-1": 0}, "capture_of_a_carrier": {"charge_before": 0, "captures": "electron", "zero_phonon_line_eV": 1.57, "relaxation_energy_eV": 0.56, "mean_phonon_energy_meV": 45, "huang_rhys_factor": 12.4, "classical_barrier_to_nonradiative_capture_eV": 0.46, "emission_peak_if_radiative_eV": 1.02, "emission_width_at_300_K_eV": 0.45}}, "structure": {"origin_choice": 2, "cell": {"a": 4.132, "c": 8.394}, "sites": [["Ba", "2c", 0.25, 0.25, 0.3486], ["Hf", "2c", 0.25, 0.25, 0.9145], ["N", "2a", 0.75, 0.25, 0], ["N", "2c", 0.25, 0.25, 0.679]], "relaxed_in": "r²SCAN", "starting_structure": "a calculated one from the Materials Project"}, "ground_state": {"method": "r²SCAN", "program": "our DFT code", "energy_above_hull_meV_per_atom": 0, "magnetic_order": "none"}, "notes_on_the_results": {"notes": ["Aligned by the mean electrostatic potential, HSE06's valence-band top lies 0.46 eV below r²SCAN's, and its conduction-band bottom 0.12 eV above r²SCAN's, whose gap is 1.70 eV with the supercell's settings. These values leave out spin–orbit coupling, which narrows the ground state's gap by 0.07 eV. Unless it is said below, a deep level stays put while those edges move, so its depth changes by that edge's shift.", "At a charge of −1, it has 5 N at 1.89 to 2.15 Å, where Hf had 5 N at 1.98 to 2.19 Å. At a charge of 0, with one unpaired electron and 69% of the atoms' spin on one N, it has 5 N at 1.92 to 2.11 Å, where Hf had 5 N at 1.98 to 2.19 Å.", "At a charge of 0 the defect can capture an electron from the conduction-band bottom, which frees 1.57 eV. The atoms then move, by 2.2 amu^½ Å in mass-weighted distance, and give 0.56 eV to phonons, so the emission peaks at 1.02 eV. Of that relaxation, 0.21 eV is the correction for the cell's size, mostly for the ions' polarisation beyond it. The motion and its forces are only those within the cell. By the forces that set off that motion, the phonons' mean energy is 45 meV, and so the Huang–Rhys factor is 12. That makes the band 0.37 eV wide at half its height in the cold, and 0.45 eV at 300 K. The two states' parabolas cross 0.46 eV up, which is the classical barrier to capture without light. Any error in HSE06's gap passes into these energies. Stiff modes rule the phonons' mean energy, so the Huang–Rhys factor is a lower bound. In our tests in GaN, this method's emission peaks were 0.15 to 0.9 eV too low.", "At a charge of +1, where it isn't stable, the last carriers may be the band's own, which only so small a cell holds near the defect. Only the nearest neighbours are listed, so longer bonds may be left out."]}, "run_times": {"this_property": ["Our DFT code, r²SCAN single point (8 atoms, 64 k-points): 10 s on 4 vCPUs (Intel Xeon Platinum 8488C).", "Our DFT code, HSE06 single point with band energies (8 atoms, 64 k-points, bands at 1 k-point): 25 s on 16 vCPUs (AMD EPYC).", "Our DFT code, r²SCAN single point with band energies (8 atoms, 128 k-points, bands at 4 k-points): 8 s on 4 vCPUs (AMD EPYC).", "Our DFT code, r²SCAN DFPT Γ-point phonons, permittivity and Born charges with their ground state (8 atoms, 100 k-points, further k-points of its own for the field's response): 25 s on 16 vCPUs (AMD EPYC).", "pydefect, finite-size charge corrections, 13 runs: 2 to 3 s each on 4 vCPUs (Intel Xeon), summing to 27 s.", "Its runs, timed or not, include those on the perfect crystal, and any on an element, but not those behind its hull of competing phases."]}}